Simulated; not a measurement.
{"fragment": "Al(CH3)2", "formula": "AlC2H6", "covered_by": "Br*, 12 in the cell, or 8.6 a nm²", "face": "Al₃Ti(110)", "about": "Part of a network of reactions for the thermal atomic layer deposition of Al3Ti on itself. The slab was cut from the crystal at rev-vdW-DF2's lattice (a = 3.833, c = 8.610 Å), and is 8.1 Å thick, with its lowest 57% of atoms held and Al outermost. In rev-vdW-DF2 it had the lowest surface energy of 23 endings of 9 low-index faces that aren't polar, each in its smallest cell, at chemical potentials midway between those of the film's equilibria with its two neighbouring solids. In rev-vdW-DF2's tests of this slab with Cl, CO and an adatom, a finer k-mesh than the energies' moved an energy of adsorption by up to 0.03 eV (1.9%), a wider cell (where the site was the same) by 0.007 eV (0.5%), and more held layers by 0.07 eV (4.5%), where the percentages are of those energies' mean size.", "method": "Plane-wave PAW DFT in our DFT code. rev-vdW-DF2 made the structures and vibrations, from starts that learned potentials proposed, and r²SCAN+rVV10, optB88-vdW and RPBE are single points on those structures. optB88-vdW is close kin to rev-vdW-DF2, so their agreement shows little. RPBE has no dispersion, so it binds large fragments too weakly, to the slab and to each other. A star marks what is adsorbed. Energies are electronic, with no zero-point energy unless they say so. PET-MAD ran with D3 dispersion. The slab is Al66Ti18, with its lowest 48 atoms held, in a cell of 1.40 nm² by 27.5 Å, with a dipole correction. Its k-mesh is 2×2 shifted for structures and 3×3 shifted for energies, which are extrapolated from a Gaussian smearing of 0.2 eV. Each energy had a search for lower electronic states. rev-vdW-DF2's also tested for a magnet, and the other methods have spin only where it found one. In a bond or a structure the slab's atoms are marked (s) and the layer's (l), and z is from the slab's highest atom under the layer alone. Atoms count as bonded within 1.22 times the sum of their covalent radii plus 0.1 Å, and hollows of different stacking aren't told apart. Wavenumbers are with the slab held still, so by the reduced mass the stretch of a bond to one of its atoms is too low, by up to about half where that atom is much the lighter. The layer is held still too, so the stretch of a heavy atom's bond to one of its light atoms can be several times too low. The layer's copies are spectators, and whatever the equation names is added to them. Every structure has that same count, which stay whole on the slab but are arranged anew, and its energy is taken against the layer alone, as its own search arranged it, which needn't be the lowest way. What is added can squeeze the spectators into the rest of a small cell, which can cost more than on a wide face at this coverage. Only a metal atom that is added, bare or in a complex, may bond to spectators, and not if one of its ligands is their like. Any other bond to one counts as another species, and so as another step. Whether such a layer would form, or last at a process's temperature, isn't tested here.", "the_layer_alone_in_rev-vdW-DF2": {"copies_by_their_bonds": {"Br to 2 Al and 1 Ti": 5, "Br to 1 Al": 4, "Br to 2 Al": 3}, "it_rebuilds_the_face": "It moves atoms of the slab by up to about 1.6 Å."}, "known_errors": ["Against 9 binding energies of H, O and small molecules on Ru, Rh and Ir, derived from measurements, the mean absolute error was 0.33 eV (29% of the mean size) in rev-vdW-DF2, 0.49 (43%) in r²SCAN+rVV10, 0.33 (29%) in optB88-vdW and 0.29 (25%) in RPBE. In rev-vdW-DF2, all of them were too strong. RPBE's error is mostly that of NH₃ and two alkanes, which it binds too weakly or not at all. In rev-vdW-DF2, 7 differences between them of over 0.2 eV (0.61 on average) were 25% off, and 100% had the right sign. So rev-vdW-DF2 missed our pass mark (0.2 eV and 25%, with differences under 50% off and 85% right in sign). Trends between faces are barely tested. No measured case had a halogen, a precursor or a large ligand, or was on Mo or a compound.", "In all 26 whole reactions that were checked against tabulated enthalpies (of metal halides, carbonyls and RuO₄), all four methods put the way from the gaseous precursor to the film too far uphill, by a mean 1.6 to 1.9 eV a molecule (47% to 57% of the mean size). Their spread doesn't show this error, and how it's shared among the steps is unknown.", "That check is of clean faces. Among spectators only two values were checked, water's binding among O on Ru and CO's barrier to burning among O on Rh (with 0.44 of a layer, against the measured 0.5), and the mean absolute error was 0.18 eV (20% of the mean size) in rev-vdW-DF2, 0.33 (37%) in r²SCAN+rVV10, 0.18 (21%) in optB88-vdW and 0.27 (30%) in RPBE. These are too few for a pass.", "A lower arrangement may exist. A fragment that is no step's reactant has seldom had such a start.", "Of 161 random states and tops on covered faces, a search twice as long from another seed found one lower by over 0.1 eV for 29 (18%), by 1.12 eV at most, and only a higher one for 25. It found one for 1 of the 2 that had none.", "In 14 random cases with no spin in the narrower cells, VASP's r²SCAN+rVV10 gave the saddles' heights over their two ends within 0.008 eV of this program's on average (1.0% of their mean size), and 0.04 eV at worst."], "search": "The learned potential PET-MAD relaxed 124 starts, and then 112 changes to the lowest. Some were set aside, as a spectator rose out of contact with the slab (53 starts); one of the slab's atoms left its site (22 starts); it broke up (1 start). Another learned potential relaxed the lowest again. DFT relaxed 5 of the proposed structures.", "reaction": "Al(solid) + 2 CH4(g) → Al(CH3)2* + H2(g)", "its_energy_eV": {"covered": {"r²SCAN+rVV10": 0.25, "optB88-vdW": -0.07, "RPBE": 0.73, "signs": "differ"}}, "in_rev-vdW-DF2": {"bonded": "it lies clear of the slab; Al to a spectator's Br (×2)", "bonds_to_the_slab_Å": "none, and the nearest contact is 4.37 Å", "own_bonds_Å": {"Al1–C2": 1.95, "C2–H3": 1.1, "C2–H4": 1.1, "C2–H5": 1.1, "Al1–C6": 1.95, "C6–H7": 1.1, "C6–H8": 1.1, "C6–H9": 1.1}, "bader_charge_e": 0.82, "bader_charges_e": {"Al1": 2.24, "C2": -0.73, "H3": 0.01, "H4": 0.0, "H5": 0.0, "C6": -0.72, "H7": 0.0, "H8": 0.0, "H9": 0.01}, "work_function_eV": {"the_layer_alone": 5.38, "with_it": 5.06}, "wavenumbers_cm-1": "49 74 79 84 104 131 137 218 224 561 594 610 672 701 711 1184 1189 1393 1395 1398 1405 2929 2933 2996 3000 3020 3020", "to_the_nearest_spectators_Å": ["Al1–Br(l) 2.48", "Al1–Br(l) 2.49", "H9–Br(l) 3.02"], "structure_Å": "Al1 0.00 0.00 3.23; C2 -0.10 1.83 3.89; H3 -0.05 2.59 3.10; H4 -1.04 2.00 4.44; H5 0.73 2.03 4.59; C6 0.11 -1.63 4.29; H7 -0.77 -1.72 4.95; H8 1.00 -1.61 4.94; H9 0.16 -2.53 3.67; Br(l) 1.83 -0.09 1.55; Br(l) -1.86 -0.35 1.60; Br(l) 0.29 -4.13 1.11"}, "notes": ["So that value says nothing of the layer's effect, and isn't given."], "notes_on_the_results": {"doubts": ["Al(CH3)2*, with the layer, moves an atom of the slab by about 1.83 Å, so it doesn't simply lie on the face as that was cut."]}, "run_times": ["a search for a fragment's layers with the learned potential PET-MAD (102 atoms): 3,345 s on 16 vCPUs (AMD EPYC).", "anneals by molecular dynamics, and relaxations with a learned potential, and not DFT (96 atoms): 150 s on one shared H100.", "relaxations with a learned potential, and not DFT, 2 runs (96 to 105 atoms): 1 to 2 s each on one shared H100.", "rev-vdW-DF2 relaxation of a slab in our DFT code, 10 runs (96 to 105 atoms): 72 to 348 s each on 16 vCPUs (AMD EPYC, Intel Xeon).", "rev-vdW-DF2 single point on a slab in our DFT code, with a search for lower electronic states, 6 runs (96 to 105 atoms): 21 to 614 s each on 16 vCPUs (AMD EPYC, Intel Xeon).", "a search for a fragment's poses with the learned potential PET-MAD (93 atoms): 332 s on 16 vCPUs (AMD EPYC).", "a search for a fragment's poses among spectators with the learned potential PET-MAD (105 atoms): 1,081 s on 16 vCPUs (AMD EPYC).", "r²SCAN+rVV10 single point on a slab in our DFT code, with a search for lower electronic states, 3 runs (96 to 105 atoms): 130 to 159 s each on 16 vCPUs (AMD EPYC).", "optB88-vdW single point on a slab in our DFT code, with a search for lower electronic states, 3 runs (96 to 105 atoms): 47 to 78 s each on 16 vCPUs (AMD EPYC, Intel Xeon).", "RPBE single point on a slab in our DFT code, with a search for lower electronic states, 3 runs (96 to 105 atoms): 27 to 36 s each on 16 vCPUs (AMD EPYC).", "rev-vdW-DF2 force constants of an adsorbate by finite differences in our DFT code, 2 runs (105 atoms): 482 to 566 s each on 16 vCPUs (AMD EPYC, Intel Xeon)."]}